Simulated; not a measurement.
{"formula": "YScO3", "space_group": "P6_3/mmc", "property": "Seebeck coefficient against doping and temperature", "of": {"carriers": "holes"}, "method": {"name": "Boltzmann equation at a constant relaxation time, on r²SCAN's bands with spin–orbit coupling", "program": "The DFT code and BoltzTraP2 26.3.1", "known_error": "In our only tests with gaps over 1 eV in r²SCAN, on three oxides and TiCoSb, whose gaps reach 2.2 eV, it fell short of all 14 measured coefficients, typically by a third. Our checks add no k-points between the lines that a note describes, so a value can occasionally be off by several times what they show, above all where many bands cross near an edge, as in a supercell."}, "notes": ["Each mass is that of one parabolic band with as many holes and the same conductivity or Seebeck coefficient.", "The values without an axis are for grains of all orientations side by side.", "While one sign of carrier conducts, the coefficient depends on how the relaxation time changes with energy, and not on its length. The second set of values has scattering in proportion to the density of states, which in doped crystals missed measurements by more, nearly always falling short, and sometimes had the wrong sign.", "Doping only moves the Fermi level in the static crystal's bands, which is crude at 10²¹ per cm³. Phonon drag and polarons are left out, and whether the crystal can be so doped or so heated isn't calculated.", "The remaining notes are on the crystal's structure and ground state.", "The gap in r²SCAN is typically 20 to 30% too narrow, by our tests."], "caution": "Some of these results are doubtful; see the notes after them.", "structure": {"cell": {"a": 3.566, "c": 12.27}, "sites": [["Y", "2a", 0, 0, 0], ["Sc", "2c", "1/3", "2/3", 0.25], ["O", "2b", 0, 0, 0.25], ["O", "4f", "1/3", "2/3", 0.0825]], "relaxed_in": "r²SCAN", "starting_structure": "a calculated one from the Materials Project"}, "values": {"net_doping_per_cm3": [1e+18, 1e+19, 1e+20, 1e+21], "seebeck_coefficient_microvolt_per_K": {"300 K": [632, 435, 246, 117], "600 K": [771, 573, 378, 204], "900 K": [836, 637, 440, 250]}, "seebeck_coefficient_with_scattering_by_density_of_states_microvolt_per_K": {"300 K": [558, 361, 173, 21], "600 K": [665, 467, 271, 97], "900 K": [738, 540, 343, 158]}, "seebeck_coefficient_by_axis_microvolt_per_K": {"a": {"300 K": [625, 428, 239, 106], "600 K": [755, 557, 362, 188], "900 K": [823, 624, 427, 238]}, "c": {"300 K": [641, 444, 255, 130], "600 K": [787, 589, 393, 218], "900 K": [847, 649, 451, 259]}}, "conductivity_over_relaxation_time_1e18_per_ohm_m_s": {"300 K": [0.019, 0.19, 1.9, 16], "600 K": [0.015, 0.15, 1.5, 13], "900 K": [0.012, 0.12, 1.2, 11]}, "conductivity_over_relaxation_time_by_axis_1e18_per_ohm_m_s": {"a": {"300 K": [0.016, 0.16, 1.6, 13], "600 K": [0.012, 0.11, 1.1, 9.7], "900 K": [0.0085, 0.085, 0.84, 7.7]}, "c": {"300 K": [0.025, 0.26, 2.6, 23], "600 K": [0.022, 0.22, 2.2, 21], "900 K": [0.019, 0.19, 1.9, 18]}}, "fermi_level_below_the_valence_band_top_eV": {"300 K": [-0.12, -0.06, 0.01, 0.11], "600 K": [-0.32, -0.2, -0.08, 0.06], "900 K": [-0.55, -0.37, -0.19, 0.0]}, "conductivity_mass_in_electron_masses": {"300 K": [1.5, 1.5, 1.5, 1.7], "600 K": [1.9, 1.9, 1.9, 2.1], "900 K": [2.4, 2.4, 2.4, 2.5]}, "seebeck_mass_in_electron_masses": {"300 K": [2.9, 2.9, 3.1, 4.4], "600 K": [4.3, 4.3, 4.4, 5.0], "900 K": [4.7, 4.7, 4.7, 4.9]}, "highest_power_factor_over_relaxation_time_1e10_W_per_m_K2_s": {"300 K": 22, "600 K": 55, "900 K": 69}, "doping_at_that_power_factor_per_cm3": {"300 K": 1e+21, "600 K": 1e+21, "900 K": 1e+21}, "seebeck_coefficient_at_that_power_factor_microvolt_per_K": {"300 K": 117, "600 K": 204, "900 K": 250}, "gap_of_these_bands_eV": 3.73}, "ground_state": {"method": "r²SCAN", "program": "dft", "energy_above_hull_meV_per_atom": 37, "magnetic_order": "none"}, "notes_on_the_results": {"notes": ["The bands have a gap of 3.73 eV, against a gap of 3.73 eV without spin–orbit coupling.", "The sums count the calculated bands' states within 1.2 eV of the band edges, with BoltzTraP2's limit on the Fermi function's argument (fd._FD_XMAX) set to 60. For the second set, our script finds the mean squared velocity at each energy in bins of 0.005 meV, on up to eight randomly shifted k-meshes.", "BoltzTraP2 interpolated the bands from 392 k-points that symmetry leaves distinct, and misses further points near the edges by about 1 meV. The crystal's lattice planes lie up to 12.3 Å apart, so each k-point near a band edge was put on a line of 12 across the zone, at right angles to those planes. As a check, the sums were repeated with lines of half as many, and with a Fourier series that is smoother from one line to the next, each time with other random shifts. That changes the given tables of Seebeck coefficients and conductivities by 2% or less, with a coefficient's size taken as at least 86 μV/K and at most 500.", "The highest power factor is sought among the dopings of 10¹⁷ to 10²¹ per cm³ that give the coefficient the carriers' own sign, and leave the Fermi level within 0.5 eV of the gap. At 300, 600 and 900 K it is still rising at one of those limits.", "The remaining notes are on the crystal's structure and ground state.", "Another structure of this formula, one from the Materials Project in space group Pnma, lies 21 meV per atom below the crystal."]}, "run_times": {"this_property": ["r²SCAN+SOC single point with band energies, 3 runs (10 atoms, 98 k-points): from 7 s (bands at 24 k-points) to 15 s (bands at 120 k-points) on 16 vCPUs (AMD EPYC), summing to 32 s.", "r²SCAN+SOC single point with band energies (10 atoms, 98 k-points, bands at 250 k-points): 89 s on 4 vCPUs (Intel Xeon).", "BoltzTraP2, band interpolation and Boltzmann transport, 3 runs (10 atoms, 9 bands): from 15 s to 18 s (both of those: 392 irreducible k-points) on 4 vCPUs (AMD EPYC), summing to 50 s.", "Together these used 18 vCPU-minutes."]}}